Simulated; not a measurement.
{"formula": "Mg2GeO4", "space_group": "Pnma", "property": "point defect", "of": {"defect": "Ge on Mg's site", "site": ["Mg", "4c", 0.2243, 0.25, 0.4928]}, "method": {"name": "DD-RSH-CAM supercell at one k-point, with the atoms held where r²SCAN left them after a search in PBEsol, and corrected for its size", "program": "VASP 6.6.1, with our DFT code for the band gap and the permittivities, and pydefect 0.10.1 for the correction", "known_error": "This sort of defect wasn't checked systematically, but donors' levels deeper than 0.1 eV were 0.4 eV from measured ones on average, and anion vacancies' 0.2 eV."}, "notes": ["Only the nearest neighbours are listed, so longer bonds may be left out.", "In our tests on nine oxides of Zn, Cd or main-group metals, DD-RSH-CAM's gap was always wider than the measured one, by 0.7 eV on average. So this gap may be too wide, and levels may lie nearer one edge or both than is given.", "The remaining notes are on the crystal's structure and ground state.", "A real form can lie above another if it is made at high pressure or temperature. DFT can also misrank two forms, as r²SCAN puts rutile above anatase, and hcp Co above bcc.", "The gap in r²SCAN is typically 20 to 30% too narrow, by our tests."], "caution": "Some of these results are doubtful; see the notes after them.", "structure": {"cell": {"a": 10.292, "b": 6.023, "c": 4.913}, "sites": [["Mg", "4a", 0, 0, 0], ["Mg", "4c", 0.2243, 0.25, 0.4928], ["Ge", "4c", 0.4053, 0.25, 0.9356], ["O", "4c", 0.06, 0.25, 0.7292], ["O", "4c", 0.4082, 0.25, 0.2883], ["O", "8d", 0.1647, 0.521, 0.2661]], "relaxed_in": "r²SCAN", "starting_structure": "a calculated one from the Materials Project"}, "values": {"host_band_gap_eV": 7.62, "stable_charges": [2, 0], "further_charges_may_be_stable": true, "transition_levels": [{"charges": "+2/0", "above_valence_band_eV": 5.19, "below_conduction_band_eV": 2.43}]}, "ground_state": {"method": "r²SCAN", "program": "our DFT code", "energy_above_hull_meV_per_atom": 18, "magnetic_order": "none"}, "notes_on_the_results": {"notes": ["Charges from +2 to 0 were calculated, in a supercell of 112 atoms whose images lie 11.5 Å apart. There, at one mean-value k-point, away from Γ, VASP relaxed ten defect structures with PBEsol, and then, with r²SCAN, the best at each charge that the defect held. A relaxation stops, often at its first step in the second functional, once it is predicted to gain under 4 meV more in the first or 8 meV in the second, and that gain is counted. One that runs out of steps may have up to 50 meV left. The size correction (after Kumagai and Oba) uses a static permittivity of 7.4 to 7.7 by axis. Of two sites it is on the one that is lowest at a charge of +2, by 0.28 eV in PBEsol. Its other charges were started only there, and on another site its levels may differ.", "VASP then ran DD-RSH-CAM on three of the defect's structures and on the perfect cell, with the atoms held. Those are the states that were stable in r²SCAN or might become so, and the hybrid hasn't tested any other charge. The valence-band top is the perfect cell's highest level, moved by r²SCAN's step from its k-point to the true top, and the gap of 7.6 eV is DD-RSH-CAM's by our DFT code. DD-RSH-CAM's share of exact exchange falls from 100% at short range to 33% at long range, which is the inverse of the crystal's electronic permittivity, and is half way between at 0.3 Å.", "As the Fermi level rises through the gap, the defect's charge goes from +2 to 0. (+2/0) lies 5.19 eV above the valence-band top and 2.43 eV below the conduction-band bottom. It takes more than one electron at once (negative U), and there the charge +1 lies 0.48 eV higher. No negative state was found to be stable in the gap.", "Counting from the valence-band top, the study from r²SCAN's energies, in HSE06's gap of 5.5 eV, has (+2/0) at 3.70 eV. That puts (+2/0) 1.78 eV below HSE06's conduction-band bottom.", "At a charge of +2, it has 6 O at 1.89 to 2.01 Å, where Mg had 6 O at 2.05 to 2.24 Å. At a charge of 0, it has 6 O at 2.10 to 2.49 Å, where Mg had 6 O at 2.05 to 2.24 Å.", "At a charge of +2, DD-RSH-CAM leaves a force of 0.9 eV/Å, net of any in the perfect cell, on an atom, so that state might gain up to some tenths of an eV by relaxing.", "No run was made at a negative charge, since the search stops where PBEsol shows no level of the defect's own for more electrons, so such a state isn't ruled out.", "The remaining notes are on the crystal's structure and ground state.", "The crystal lies 18 meV per atom above another structure of this formula, a measured one (COD 9010486) in space group Fd-3m."]}, "run_times": {"this_property": ["Our DFT code, r²SCAN DFPT permittivity and Born charges with their ground state (28 atoms, 36 k-points, further k-points of its own for the field's response): 15 s on 16 vCPUs (AMD EPYC).", "Our DFT code, RPA@r²SCAN dielectric matrix at one q-point with its ground state (28 atoms, 2 k-points, 1,271 empty bands, 150 eV screening cutoff): 37 s on 16 vCPUs (AMD EPYC).", "Our DFT code, DD-RSH-CAM single point (28 atoms, 16 k-points): 63 s on 16 vCPUs (AMD EPYC).", "Our DFT code, r²SCAN single point (28 atoms, 36 k-points): 12 s on 4 vCPUs (AMD EPYC).", "Our DFT code, HSE06 single point (28 atoms, 16 k-points): 42 s on 16 vCPUs (AMD EPYC).", "Our DFT code, r²SCAN single point with band energies (28 atoms, 64 k-points, bands at 4 k-points): 22 s on 4 vCPUs (AMD EPYC).", "Our DFT code, r²SCAN DFPT Γ-point phonons, permittivity and Born charges with their ground state (28 atoms, 36 k-points, further k-points of its own for the field's response): 74 s on 16 vCPUs (AMD EPYC).", "pydefect, finite-size charge corrections, 9 runs: 2 to 3 s each on 4 vCPUs (AMD EPYC), summing to 20 s.", "Its runs, timed or not, include those on the perfect crystal, and the semilocal search for the defect's structures."]}}